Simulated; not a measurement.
{"formula": "Lu2SiO5", "space_group": "P2_1/c", "property": "point defect", "of": {"defect": "Yb on Lu's site", "site": ["Lu", "4e", 0.0328, 0.1187, 0.2296]}, "method": {"name": "r²SCAN supercell at one k-point, searched from several starting structures in PBEsol, corrected for its size, and set against HSE06's band edges", "program": "VASP 6.6.1, with our DFT code for the band edges and the permittivity, and pydefect 0.10.1 for the correction", "known_error": "Levels of a 4f shell weren't checked against measurement, but in r²SCAN Eu's lay 1.1 and 2.9 eV nearer the valence band, in two crystals, than an empirical model of spectra puts them; formation energies were 0.5 eV off for Schottky and Frenkel pairs, nearly all in halides, and a like calculation of neutral oxygen vacancies was 0.8 eV off."}, "notes": ["Only the nearest neighbours are listed, so longer bonds may be left out.", "The remaining notes are on the crystal's structure and ground state.", "A real form can lie above another if it is made at high pressure or temperature. DFT can also misrank two forms, as r²SCAN puts rutile above anatase, and hcp Co above bcc.", "The gap in r²SCAN is typically 20 to 30% too narrow, by our tests."], "caution": "Some of these results are doubtful; see the notes after them.", "values": {"stable_charges": null, "transition_levels": null, "formation_energy_with_fermi_level_at_valence_band_top_eV": null, "formation_energy_with_fermi_level_in_mid_gap_eV": null}, "structure": {"cell": {"a": 9.044, "b": 6.636, "c": 6.609, "beta": 101.55}, "sites": [["Lu", "4e", 0.0328, 0.1187, 0.2296], ["Lu", "4e", 0.3557, 0.141, 0.0082], ["Si", "4e", 0.2978, 0.5966, 0.0002], ["O", "4e", 0.1081, 0.1216, 0.925], ["O", "4e", 0.1152, 0.6455, 0.9769], ["O", "4e", 0.2884, 0.0599, 0.3023], ["O", "4e", 0.3565, 0.0632, 0.6842], ["O", "4e", 0.3993, 0.704, 0.5031]], "relaxed_in": "r²SCAN", "starting_structure": "a measured one from the Crystallography Open Database"}, "ground_state": {"method": "r²SCAN", "program": "our DFT code", "energy_above_hull_meV_per_atom": 19, "magnetic_order": "none"}, "notes_on_the_results": {"notes": ["Charges from +1 to −1 were calculated, in a supercell of 128 atoms whose images lie 12.1 Å apart. There, at one mean-value k-point, away from Γ, VASP relaxed ten defect structures with PBEsol, and then, with r²SCAN, the best at each charge that the defect held. A relaxation stops, often at its first step in the second functional, once it is predicted to gain under 4 meV more in the first or 8 meV in the second, and that gain is counted. One that runs out of steps may have up to 50 meV left. The size correction (after Kumagai and Oba) uses a static permittivity of 10.6 to 12.7 by axis. Of two sites it is on the one that is lowest at a charge of −1, by 0.46 eV in PBEsol. Its other charges were started only there, and on another site its levels may differ.", "The band edges are HSE06's, by our DFT code, 6.3 eV apart. Aligned by the mean electrostatic potential, HSE06's valence-band top lies 0.83 eV below r²SCAN's, and its conduction-band bottom 0.29 eV above r²SCAN's, whose gap is 5.22 eV with the supercell's settings. Unless it is said below, a deep level stays put while those edges move, so its depth changes by that edge's shift.", "The defect's levels aren't settled, since at a charge of +1 a run didn't finish or didn't settle.", "The study goes on without counting those runs of the defect, so none of the numbers below is settled. That leaves no calculated state at a charge of +1, though one there may be stable. It may lie far lower, so any formation energy below may be far too high, and any charge beyond those that were calculated is a guess. As the Fermi level rises through the gap, the defect's charge goes from 0 to −1. (0/−1) lies 4.30 eV above the valence-band top and 2.05 eV below the conduction-band bottom. A missing state could only deepen the acceptor level.", "At a charge of −1, it has 7 O at 2.25 to 2.60 Å, where Lu had 7 O at 2.17 to 2.57 Å. At a charge of 0, with one unpaired electron and 96% of the atoms' spin on one Yb, it has 7 O at 2.17 to 2.52 Å, where Lu had 7 O at 2.17 to 2.57 Å.", "Formation energy, not settled: −0.11 eV with the Fermi level in mid-gap (−0.11 eV at the valence-band top and −2.16 eV at the conduction-band bottom), under the conditions of growth that favour the defect most, with chemical potentials, counted from the elements at 0 K, of −7.02 eV for Yb and −8.00 eV for Lu, in equilibrium with solid Lu₂O₃ from the Materials Project and solid Yb₂O₃ from the Materials Project. Where the energy is below zero, the defect would form until it had moved the Fermi level. These energies put the crystal 8 meV per atom above its competing phases of other formulas, which is within the functional's error, so it is taken as level with them, which narrows the chemical potentials' range or fixes them.", "At a charge of −1 the defect can capture a hole from the valence-band top, which frees 4.30 eV. Its luminescence isn't settled, since its levels aren't, so these numbers are only for information. The atoms then move, by 1.5 amu^½ Å in mass-weighted distance, and give 0.77 eV to phonons, so the emission peaks at 3.53 eV. Of that relaxation, 0.31 eV is the correction for the cell's size, mostly for the ions' polarisation beyond it. The motion and its forces are only those within the cell. By the forces that set off that motion, the phonons' mean energy is 57 meV, and so the Huang–Rhys factor is 14. That makes the band 0.49 eV wide at half its height in the cold, and 0.55 eV at 300 K. The two states' parabolas cross 4.0 eV up, which is the classical barrier to capture without light. Any error in HSE06's gap passes into these energies.", "At a charge of +1 at least one starting structure didn't settle, or rearranged the whole cell, and is left out. Where Yb has a partly filled d or f shell, its levels are less sure, since r²SCAN misplaces such a shell. Spin–orbit coupling is left out, though it is strong in the f shell of Yb.", "The remaining notes are on the crystal's structure and ground state.", "The crystal lies 19 meV per atom above another structure of this formula, a measured one (COD 2300211) in space group C2/c."]}, "run_times": {"this_property": ["Our DFT code, r²SCAN single point (32 atoms, 24 k-points): 24 s on 4 vCPUs (AMD EPYC).", "Our DFT code, HSE06 single point with band energies (32 atoms, 18 k-points, bands at 2 k-points): 2.9 min on 16 vCPUs (AMD EPYC).", "Our DFT code, r²SCAN single point with band energies (32 atoms, 54 k-points, bands at 4 k-points): 13 s on 16 vCPUs (AMD EPYC).", "Our DFT code, r²SCAN DFPT Γ-point phonons, permittivity and Born charges with their ground state (32 atoms, 24 k-points, further k-points of its own for the field's response): 2.2 min on 16 vCPUs (AMD EPYC).", "pydefect, finite-size charge corrections, 9 runs: 2 to 3 s each on 4 vCPUs (AMD EPYC), summing to 25 s.", "Its runs, timed or not, include those on the perfect crystal, and any on an element, but not those behind its hull of competing phases."]}}